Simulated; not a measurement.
{"formula": "Rh2SeSBr2", "space_group": "Cm", "property": "effective masses", "method": {"name": "r²SCAN+rVV10 without spin–orbit coupling or phonons, as the bare bands' conductivity masses, averaged over each edge's carriers at 300 K", "program": "The DFT code and BoltzTraP2 26.3.1", "known_error": "We have no test on the edges of a gap that may lie between d levels, whose masses depend strongly on the functional."}, "notes": ["The layers lie in the bc plane.", "A carrier's mass is the harmonic mean over directions.", "The distance to the next band is the least at one k-point, among the states within 0.1 eV of the edge.", "Coordinates of k are in the reciprocal axes of the conventional cell."], "caution": "Some of these results are doubtful; see the notes after them.", "values": {"electron_mass_mₑ": 0.5, "electron_masses_by_direction_mₑ": {"along c": 0.24, "along b": 0.83, "normal to the bc plane": 1.4}, "electron_mass_within_layers_mₑ": 0.38, "electron_density_of_states_mass_mₑ": 0.66, "effective_density_of_conduction_states_at_300_K_per_cm3": 1.3e+19, "conduction_bottom_at": "zone-boundary point k = (1, 0, −0.5)", "distance_to_the_next_conduction_band_eV": 0.62, "hole_mass_mₑ": 1.5, "hole_masses_by_direction_mₑ": {"at 3° from [10−1]": 0.95, "along b": 1.9, "at 22° from the normal to the ab plane": 2.5}, "hole_mass_within_layers_mₑ": 1.5, "hole_density_of_states_mass_mₑ": 2.7, "effective_density_of_valence_states_at_300_K_per_cm3": 1.1e+20, "valence_top_at": "near k = (1.02, 0, −0.38)", "distance_to_the_next_valence_band_eV": 0.2}, "structure": {"cell": {"a": 13.185, "b": 3.501, "c": 6.441, "beta": 117.88}, "sites": [["Rh", "2a", 0, 0, 0], ["Rh", "2a", 0.4958, 0, 0.4671], ["Se", "2a", 0.6101, 0, 0.2648], ["S", "2a", 0.901, 0, 0.2152], ["Br", "2a", 0.1234, 0, 0.7836], ["Br", "2a", 0.3686, 0, 0.682]], "relaxed_in": "r²SCAN+rVV10", "starting_structure": "a calculated one from the Open Quantum Materials Database"}, "ground_state": {"method": "r²SCAN+rVV10", "program": "dft", "energy_above_hull_meV_per_atom": 18, "magnetic_order": "none"}, "notes_on_the_results": {"notes": ["The gap of these bands, 0.89 eV, is well under HSE06's with spin–orbit coupling, 1.76, but HSE06 can overstate the gaps of such compounds, so either may be the nearer.", "The remaining notes are on the crystal's structure and ground state.", "In our tests on compounds of Rh, Ir, Pd, Pt or Au with oxygen or a halogen, so narrow a gap in r²SCAN+rVV10 was typically 45 to 65% narrower than HSE06's, which may itself be too wide."]}, "run_times": {"this_property": ["r²SCAN+rVV10 single point with band energies, 2 runs (6 atoms, 200 k-points): 18 s (bands at 1 k-point) and 41 s (bands at 112 k-points) on 4 vCPUs (Intel Xeon).", "r²SCAN+rVV10 single point with band energies, 4 runs (6 atoms, 200 k-points): from 10 s (bands at 254 k-points) to 14 s (bands at 320 k-points) on 16 vCPUs (Intel Xeon), summing to 48 s.", "BoltzTraP2, band interpolation and Boltzmann transport (6 atoms, 4 bands, 619 irreducible k-points): 7 s on 4 vCPUs (AMD EPYC).", "Together these used 17 vCPU-minutes."]}}